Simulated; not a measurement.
{"reaction": "Y(iPr)3 → YH(iPr)2 + propene", "what": "β-Hydride elimination from iPr in triisopropylyttrium, in the gas", "ligands": {"iPr": "isopropyl"}, "about": "Each species is calculated as one uncharged molecule in vacuum, in its lowest form found, whatever its form in a real solid, liquid or vapour. Molecules are chosen to fill series, and some have never been made.", "series": ["β-Hydride elimination from iPr in M(iPr)3, in the gas", "β-Hydride elimination from X in YX3, in the gas"], "method": {"program": "The DFT code, in Gaussian basis sets, with all electrons and scalar relativity (X2C).", "structures": "Shapes, conformers and spins were searched with the learned potential OrbMol-v2. The lowest few of each spin were then relaxed in PBE0-D3(BJ), which also gave the harmonic vibrations. That used x2c-TZVPPall on C and H, and the energies' basis on other atoms.", "energies": "Single points on those structures, each with a search for lower electronic states, in x2c-TZVPPall (quadruple zeta from K on) with added diffuse functions, and with no counterpoise correction. Open shells are unrestricted, and so is a singlet where that lowers it. Each species has the spin that is lowest in ωB97M-V, which is the main method. ωB97M(2) is a double hybrid.", "CCSD(T)": "On restricted Hartree–Fock orbitals, in x2c-TZVPPall, plus MP2's change on going to x2c-QZVPPall with added diffuse functions. Hf to Hg instead have cc-pwCVTZ-PP and cc-pwCVQZ-PP, with core potentials. The valence is correlated, with any shells just under it, and the rest is frozen. It isn't extrapolated to a complete basis.", "thermal_terms": "An ideal gas at 1 bar, of rigid rotors with PBE0-D3(BJ)'s unscaled harmonic vibrations. The entropy of modes under about 100 cm⁻¹ is damped by Grimme's formula. Only one conformer counts, so entropies and free energies of floppy molecules are rough. All the methods share these terms, and the spin–orbit shift.", "charges_and_bond_orders": "Intrinsic charges and spin populations come from the DFT code's own form of intrinsic atomic orbitals, and bond orders are Wiberg–Mayer indices in similar orbitals.", "spin_orbit_coupling": "Its shift is that of self-consistent two-component PBE0, in a triple-zeta basis with spin–orbit core potentials on heavy atoms. A light degenerate radical has its first-order lowering instead, and a free F, Cl or Br atom has its hydride's shift plus that lowering (an atom's from the DFT code's built-in PBE atom)."}, "check_against_measurements": "This kind of step is unchecked, as the check had no such case. On 16 measured enthalpies of reductive elimination (of H2, CH4, SiH4 or a halogen, mostly from groups 13 and 14), ωB97M-V is off by a mean of 11 kJ/mol (3.7%), and passes the marks that were set beforehand.", "check_of_the_search": "Of 139 random reactions that were searched again, with 2.5 times the effort and other random starts, 0 of 263 species and 2 of 32 saddles came out over 4 kJ/mol lower. The largest fall in a barrier was 41 kJ/mol (13%). The reaction enthalpies moved by a mean of 0.1 kJ/mol (0.04%). That leaves out 1 whose repeat hadn't ended.", "products_less_reactants": {"enthalpy_at_298_K_kJ_per_mol": {"ωB97M-V": 93.5, "PBE0-D3(BJ)": 107.3, "r²SCAN-D4": 102.8, "ωB97M(2)": 96.8, "CCSD(T)": 96.3}, "agreement": "The 5 values agree on its sign. They span 14 kJ/mol, or 15% of ωB97M-V's.", "its_parts_kJ_per_mol": {"ωB97M-V electronic energy": 109.6, "spin–orbit shift": 0.0, "PBE0-D3(BJ) zero-point energy": -16.3, "heating to 298 K": 0.2}, "PBE0-D3(BJ)_entropy_at_298_K_J_per_mol_K": 171, "ωB97M-V_Gibbs_energy_at_1_bar_kJ_per_mol": {"298 K": 42, "500 K": 5, "700 K": -32}, "D3(BJ)_dispersion's_part_of_PBE0's_value_kJ_per_mol": 17.0}, "barrier": {"path": "One step, in the reactant's spin, in which a hydrogen moves from the ligand's β carbon to the centre, through a four-membered ring. No other mechanism was searched, and one may be faster.", "search": "It's the lowest found in 32 tries with the learned potential OrbMol-v2, refined in PBE0-D3(BJ). It was followed downhill to both sides in PBE0-D3(BJ) too.", "check_against_measurements": "This reaction counts as unchecked, as the check had too few cases like it. A check on 9 measured activation energies (of β-hydride elimination from alkyls of B, Al and Ga, and of the decay of SiH4, Si2H6 and GeH4) missed its marks, as only 5 gave a saddle in PBE0. With ωB97M-V added for such saddles, 9 of the same cases give one, and ωB97M-V is off by a mean of 10 kJ/mol (6.3%), and most on Si2H6, whose saddle lies under its products. Its changes between like molecules are 83% off, and too few are clear for a verdict.", "notes": ["In enthalpy the saddle lies below the separate products, so parting those takes more than this barrier."], "from_the_separate_reactants_to_the_saddle_without_tunnelling": {"enthalpy_at_298_K_kJ_per_mol": {"ωB97M-V": 57.2, "PBE0-D3(BJ)": 57.9, "r²SCAN-D4": 49.8, "ωB97M(2)": 59.2, "CCSD(T)": 56.4}, "agreement": "The 5 values agree on its sign. They span 9 kJ/mol, or 16% of ωB97M-V's.", "its_parts_kJ_per_mol": {"ωB97M-V electronic energy": 69.1, "spin–orbit shift": 0.0, "PBE0-D3(BJ) zero-point energy": -9.5, "heating to 298 K": -2.5}, "PBE0-D3(BJ)_entropy_at_298_K_J_per_mol_K": -19, "ωB97M-V_Gibbs_energy_at_1_bar_kJ_per_mol": {"298 K": 63, "500 K": 66, "700 K": 68}, "D3(BJ)_dispersion's_part_of_PBE0's_value_kJ_per_mol": -1.9}, "saddle_in_PBE0-D3(BJ)": {"imaginary_wavenumber_cm⁻¹": 381, "breaking": [{"bond": "C–H", "length_Å": 1.914, "order": 0.25}, {"bond": "Y–C", "length_Å": 2.522, "order": 0.31}], "forming": [{"bond": "Y–H", "length_Å": 2.031, "order": 0.55}], "moving_hydrogen's_intrinsic_charge_e": -0.27, "centre's_intrinsic_charge_e": 1.03, "atoms_Å": "Y 0.000 0.000 0.000; C -1.780 -1.534 1.604; C -0.330 -1.894 1.633; C 0.622 -1.238 2.357; H -2.411 -2.424 1.611; H -2.060 -0.899 2.446; H -2.116 -0.978 0.693; H -0.022 -2.738 1.021; H 1.448 0.206 1.410; H 0.351 -0.508 3.110; H 1.622 -1.637 2.442; C 1.759 0.243 -2.076; C 0.750 -0.888 -2.020; C 1.417 -2.188 -1.610; H 1.388 1.109 -2.629; H 2.732 -0.036 -2.505; H 2.057 0.622 -1.062; H 0.208 -0.982 -2.960; H 2.292 -2.447 -2.226; H 0.727 -3.035 -1.651; H 1.809 -2.146 -0.578; C -2.103 1.952 1.446; C -1.512 1.796 0.057; C -0.277 2.661 -0.114; H -2.308 2.999 1.717; H -1.423 1.582 2.230; H -3.038 1.398 1.555; H -2.247 2.018 -0.717; H 0.646 2.221 0.359; H -0.329 3.637 0.385; H -0.029 2.839 -1.163"}}, "rates": {"method": "Transition-state theory for this one path, with no tunnelling or recrossing. It's capped where the step or its reverse would outrun the collisions of hard spheres 5 Å across. It's the forward rate alone, in the high-pressure limit, so a small molecule at a reactor's pressure can be far slower, and a surface far faster. The rates aren't checked against measurements, and an error of 10 kJ/mol changes one 8-fold at 300 °C. The methods share their entropies, whose error can be tenfold too, and isn't in the spread.", "200 °C": {"log10_of_the_rate_per_s": {"ωB97M-V": 5.8, "PBE0-D3(BJ)": 5.7, "r²SCAN-D4": 6.6, "ωB97M(2)": 5.6, "CCSD(T)": 5.9}, "spread_across_methods_in_powers_of_ten": 1.0, "in_ωB97M-V": {"set_by": "the saddle", "ΔH_kJ_per_mol": 57, "log10_of_the_prefactor_of_exp(−ΔH/RT)_per_s": 12.0}}, "300 °C": {"log10_of_the_rate_per_s": {"ωB97M-V": 7.0, "PBE0-D3(BJ)": 7.0, "r²SCAN-D4": 7.7, "ωB97M(2)": 6.8, "CCSD(T)": 7.1}, "spread_across_methods_in_powers_of_ten": 0.9, "in_ωB97M-V": {"set_by": "the saddle", "ΔH_kJ_per_mol": 56, "log10_of_the_prefactor_of_exp(−ΔH/RT)_per_s": 12.2}}, "400 °C": {"log10_of_the_rate_per_s": {"ωB97M-V": 7.9, "PBE0-D3(BJ)": 7.8, "r²SCAN-D4": 8.5, "ωB97M(2)": 7.7, "CCSD(T)": 8.0}, "spread_across_methods_in_powers_of_ten": 0.7, "in_ωB97M-V": {"set_by": "the saddle", "ΔH_kJ_per_mol": 56, "log10_of_the_prefactor_of_exp(−ΔH/RT)_per_s": 12.3}}}, "species": [{"species": "Y(iPr)3", "name": "triisopropylyttrium", "formula": "C9H21Y", "spin": "singlet", "starts_relaxed": {"by the learned potential": 32, "by DFT, until clearly higher": 2}, "in_PBE0-D3(BJ)": {"bonds_to_the_centre": [{"ligand": "iPr", "count": 3, "distances_Å": {"Y–C": 2.33}, "bond_order": 0.7, "relaxed_force_constant_N_per_m": 149, "ligand's_intrinsic_charge_e": -0.38}], "angles_degrees": {"C–Y–C": [117, 118, 120]}, "centre's_charge_e": {"intrinsic": 1.17, "Bader": 1.92}, "dipole_moment_D": 1.41, "highest_filled_level_eV": -5.41, "orbital_gap_eV": 4.45, "zero_point_energy_kJ_per_mol": 712.9, "entropy_at_298_K_J_per_mol_K": 544, "strongest_harmonic_infrared_bands_[cm⁻¹,km/mol]": [[481, 132], [2698, 270], [2953, 111], [2981, 419], [2998, 136]], "atoms_Å": "Y 0.000 0.000 0.000; C -1.946 -0.983 2.162; C -0.728 -1.615 1.514; C 0.536 -1.337 2.301; H -2.051 -1.221 3.232; H -1.927 0.119 2.111; H -2.870 -1.290 1.666; H -0.851 -2.686 1.361; H 0.961 -0.303 2.142; H 0.412 -1.344 3.393; H 1.347 -2.025 2.051; C 1.912 -1.999 -1.423; C 1.145 -0.771 -1.880; C -0.220 -1.150 -2.434; H 2.929 -1.748 -1.109; H 1.994 -2.782 -2.194; H 1.428 -2.495 -0.566; H 1.704 -0.197 -2.619; H -0.217 -2.020 -3.104; H -0.699 -0.324 -2.969; H -0.944 -1.477 -1.643; C -0.187 2.562 0.923; C -1.111 2.040 -0.157; C -0.701 2.537 -1.531; H 0.154 3.596 0.779; H 0.798 2.014 0.990; H -0.620 2.487 1.924; H -2.148 2.278 0.078; H 0.253 2.093 -1.871; H -0.544 3.625 -1.581; H -1.443 2.278 -2.290"}}, {"species": "YH(iPr)2", "name": "hydridodiisopropylyttrium", "formula": "C6H15Y", "spin": "singlet", "starts_relaxed": {"by the learned potential": 32, "by DFT, until clearly higher": 3}, "in_PBE0-D3(BJ)": {"bonds_to_the_centre": [{"ligand": "H", "count": 1, "distances_Å": {"Y–H": 2.013}, "bond_order": 0.8, "relaxed_force_constant_N_per_m": 112, "ligand's_intrinsic_charge_e": -0.41}, {"ligand": "iPr", "count": 2, "distances_Å": {"Y–C": 2.312}, "bond_order": 0.72, "relaxed_force_constant_N_per_m": 156, "ligand's_intrinsic_charge_e": -0.37}], "angles_degrees": {"C–Y–C": [121], "C–Y–H": [117, 119]}, "centre's_charge_e": {"intrinsic": 1.13, "Bader": 1.93}, "dipole_moment_D": 2.73, "highest_filled_level_eV": -5.71, "orbital_gap_eV": 4.56, "zero_point_energy_kJ_per_mol": 487.3, "entropy_at_298_K_J_per_mol_K": 451, "strongest_harmonic_infrared_bands_[cm⁻¹,km/mol]": [[523, 244], [1390, 578], [2669, 157], [2684, 132], [2985, 145]], "atoms_Å": "Y 0.000 0.000 0.000; H -1.207 1.026 1.241; C 0.315 -2.545 0.822; C -0.478 -2.221 -0.425; C 0.321 -2.502 -1.685; H 0.923 -3.458 0.762; H -0.310 -2.609 1.715; H 1.111 -1.779 1.066; H -1.442 -2.726 -0.413; H 1.168 -1.803 -1.811; H -0.290 -2.394 -2.583; H 0.772 -3.505 -1.706; C 0.676 2.581 -1.138; C 1.267 1.230 -1.481; C 2.490 0.900 -0.659; H -0.048 2.903 -1.889; H 1.421 3.382 -1.028; H 0.124 2.583 -0.172; H 1.449 1.092 -2.544; H 3.145 1.754 -0.443; H 3.095 0.109 -1.106; H 2.265 0.526 0.385"}}, {"species": "propene", "name": "propene", "formula": "C3H6", "smiles": "C=CC", "spin": "singlet"}], "run_times": ["search over shapes, conformers and spins, with the learned potential OrbMol-v2, 3 runs (9 to 31 atoms): 18 to 345 s each on 4 vCPUs (AMD EPYC).", "PBE0-D3(BJ) relaxations and vibrations, in the DFT code (31 atoms): 333 s on 16 vCPUs (AMD EPYC).", "single points in four functionals, with PBE0's charges and bond orders, in the DFT code, 2 runs (31 atoms): 214 to 260 s each on 16 vCPUs (AMD EPYC).", "PBE0-D3(BJ) relaxations and vibrations, in the DFT code (22 atoms): 383 s on 8 vCPUs (AMD EPYC).", "single points in four functionals, with PBE0's charges and bond orders, in the DFT code (22 atoms): 165 s on 8 vCPUs (AMD EPYC).", "PBE0-D3(BJ) relaxations and vibrations, in the DFT code (9 atoms): 12 s on 4 vCPUs (AMD EPYC).", "single points in four functionals, with PBE0's charges and bond orders, in the DFT code (9 atoms): 27 s on 4 vCPUs (AMD EPYC).", "PBE0 single points without and with spin–orbit coupling, in the DFT code, 3 runs (22 to 31 atoms): 14 to 35 s each on 8 vCPUs (AMD EPYC).", "CCSD(T) in a triple-zeta basis, and MP2 in a quadruple-zeta one, in the DFT code, 2 runs (31 atoms): 42 to 57 s each on one H200.", "CCSD(T) in a triple-zeta basis, and MP2 in a quadruple-zeta one, in the DFT code (22 atoms): 394 s on 32 vCPUs (AMD EPYC).", "PBE0 single points without and with spin–orbit coupling, in the DFT code (9 atoms): 4 s on 4 vCPUs (AMD EPYC).", "CCSD(T) in a triple-zeta basis, and MP2 in a quadruple-zeta one, in the DFT code (9 atoms): 7 s on 8 vCPUs (AMD EPYC).", "search for the saddle point, with the learned potential OrbMol-v2 (31 atoms): 1,379 s on 4 vCPUs (AMD EPYC).", "PBE0-D3(BJ) saddle search and vibrations, in the DFT code (31 atoms): 854 s on 16 vCPUs (AMD EPYC)."]}